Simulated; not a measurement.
{"formula": "W3MoSe8", "space_group": "P-6m2", "property": "core-level shift in X-ray photoemission", "of": {"line": "Mo 3d", "reference": "molybdenum, in space group 229"}, "method": {"name": "r²SCAN without spin–orbit coupling, with a core electron taken out of one atom in a supercell of 108 atoms, and the valence electrons relaxed (ΔSCF). Our own script subtracts the reference crystal's result", "program": "VASP 6.6.1, with our DFT code and pydefect 0.10.1 for a charged supercell's images", "known_error": "In our tests on 31 lines of mostly covalent crystals with a gap and no oxygen or halogen, it missed the measured shifts by 0.3 eV on average, usually too high, and by about 0.9 in diamond, AlN and ZnS, while in ionic oxides most shifts were about 1 eV too high."}, "notes": ["The hole leaves the supercell charged. The screening part includes a correction of −0.05 eV for its periodic images, with the electrons' permittivity of 6.4 to 14.8 that our DFT code gives in r²SCAN.", "Counted from the valence band's top, as the known error's measurements of such crystals are too, a shift tells as much of that top as of the atom's charge. Counted from the Fermi level, as most spectra are, the line would lie higher by up to that top's real distance from the conduction band. The top is r²SCAN's, whose error differs between kinds of state, so a small shift between two crystals with unlike tops may be the functional's.", "A positive shift is a higher binding energy than the reference's. The initial-state part is from the level's depth in the ground state, and the screening part is positive where the hole is screened less well than in the reference. Satellites, vibrations and surfaces are left out.", "The level's depth is from the crystal's own cell, and the screening part from two runs of the supercell with the same settings, with the hole and without. There the hole's atom is a species of its own, and the others may have softer PAW files.", "The reference was calculated at its measured structure."], "caution": "The crystal's structure or ground state is in some doubt; see the notes after the results.", "structure": {"cell": {"a": 3.301, "c": 26.271}, "sites": [["W", "1a", 0, 0, 0], ["W", "2h", "1/3", "2/3", 0.2502], ["Mo", "1b", 0, 0, 0.5], ["Se", "2g", 0, 0, 0.1869], ["Se", "2g", 0, 0, 0.3136], ["Se", "2h", "1/3", "2/3", 0.0634], ["Se", "2h", "1/3", "2/3", 0.4369]], "relaxed_in": "r²SCAN+rVV10", "starting_structure": "an ordered model of a disordered alloy, made by putting other elements into a structure from the Materials Project or the Crystallography Open Database and relaxing it with the learned potential PET-OMat"}, "values": {"binding_energy_from_the_valence_band_top_eV": 228.32, "binding_energy_shift_eV": 0.42, "initial_state_part_eV": 0.29, "screening_part_eV": 0.13, "counted_from": "the valence band's top", "reference_counted_from": "the Fermi level"}, "ground_state": {"method": "r²SCAN+rVV10", "program": "our DFT code", "energy_above_hull_meV_per_atom": 1, "magnetic_order": "none"}, "notes_on_the_results": {"notes": ["The remaining notes are on the crystal's structure and ground state.", "At its size, the gap in r²SCAN+rVV10 is typically 20 to 40% too narrow, by our tests, and can be under half the real one."]}, "run_times": {"this_property": ["Our DFT code, r²SCAN DFPT permittivity and Born charges with their ground state (12 atoms, 242 k-points, further k-points of its own for the field's response): 67 s on 16 vCPUs (AMD EPYC).", "pydefect, image-charge correction: 2 s on 4 vCPUs (AMD EPYC).", "Its runs, timed or not, include those on its reference."]}}